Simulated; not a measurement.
{"material": "amorphous SiO₂/largely crystalline HfO₂ with an oxide layer of 75% Lu and 25% Dy", "family": "dipole layers between amorphous silica and largely crystalline hafnia", "design": {"dopant": "Dy", "codopant": "Lu", "share": 75}, "added_cations_1e14_per_cm2": {"Dy": 1.81, "Lu": 5.44}, "method": "Learned potentials made this structure. NEP89 quenched the two films, and PET-MAD relaxed them, and then, with every mass set to 25 u, melted the middle of the stack at 5000 K, held it at 3200 K for 4.5 ps, cooled it to 1400 K in 9 ps and then to 100 K, and relaxed it. r²SCAN in our DFT code at 500 eV (PAW, Γ point, dipole correction) then relaxed it for up to 12 steps, towards 0.12 eV/Å. Atoms tagged 0 stayed where the potentials put them, and those tagged 2 moved as one body. The undoped stacks' and crystalline oxides' values were calculated beforehand in our DFT code, with the same PAW files. A threshold shift is the vacuum step of a blank, which is the same stack with a layer of HfO₂, less this stack's. The learned potential is poor for open 4f shells, so it melted Y in place of Dy, and only the DFT relaxation tells the two apart. There Dy is trivalent, with its 4f electrons held in the core, so their levels are left out of the gap.", "check_against_measurements": "This method missed its check: for six elements, differences between mean shifts were 0.32 V off, where 0.25 was allowed and predicting no change gives 0.44. That supports a large change's direction, and not its size. The other quantities are unchecked. Measured with Dy alone, in other stacks: about −0.25 V from a 1 nm cap, of which an unknown share reached the interface (Van Elshocht et al., Journal of Vacuum Science and Technology B 27, 209, 2009). No measured shift was compared for Lu.", "limits": "There is no silicon channel, gate metal or fixed charge, and the layer was put at the interface by hand. The potentials have no explicit long-range electrostatics. PET-MAD's energies favour large dipoles more than r²SCAN's do, so it probably exaggerates differences between layers. The slab's free faces can set its gap. The melt's height is fixed by an assumed volume for each oxide, which the added thickness mostly repeats.", "note": "This is one small glass. Its step scatters from glass to glass by 0.6 to 1.2 V, depending on the layer, so only the mean of many is a prediction. A state's shares are as our DFT code divides it among the atoms, and another division would give other shares.", "caution": "Some of these results are doubtful; see the notes after them.", "zero_of_the_shifts": "The blank only adds HfO₂ to HfO₂, which should shift nothing, yet its vacuum step lies 0.26 ± 0.05 V from that of the stack with no layer, for an unknown cause. So the zero of these shifts is unsure by about that much, and those from the blank were mostly more negative than the measured ones.", "threshold_shift_of_all_cells_V": {"mean": -0.384, "standard_error": 0.072, "cells": 127, "mean_from_the_stack_with_no_layer": -0.117}, "r2SCAN": {"vacuum_step_hafnia_less_silica_eV": -1.751, "slab_gap_eV": 4.391, "highest_filled_state_shares": {"O": 0.95, "Si": 0.0, "Hf": 0.05, "Dy": 0.0, "Lu": 0.0}, "lowest_empty_state_shares": {"O": 0.5, "Si": 0.01, "Hf": 0.45, "Dy": 0.0, "Lu": 0.04}, "threshold_shift_V": 0.521, "largest_force_left_eV_per_angstrom": 0.104, "dopants": {"Dy": {"effective_coordination_number": 5.97, "oxygen_bond_angstrom": 2.288, "share_of_its_oxygens_on_Si": 0.42, "share_of_its_oxygens_on_Hf": 0.67}, "Lu": {"effective_coordination_number": 5.07, "oxygen_bond_angstrom": 2.197, "share_of_its_oxygens_on_Si": 0.54, "share_of_its_oxygens_on_Hf": 0.54}}, "Si_O_Si_bridges": 40, "oxygens_on_one_Si": 16, "O_O_bonds": 0}, "structure_from_the_learned_potentials": {"cell_angstrom": [10.5, 10.5, 29.0], "elements": "O Si O O Si Si O O O O O Si O Si O Si O O Si O O O O Si Si O Si O Si O Si O O O Si Si O O Si O O O Si O Si O Si Si Si O O O Si Si O O O Si O O O O O O O Si O O O O O O O O O Hf Hf O O O O O O O O Hf O O O O O O O Hf O O O O O O Hf Hf O O O O Hf O Hf Hf O O O Hf Hf O O O O Hf O O O Hf O Hf O O O Hf Hf Hf O Hf O Hf O Hf Hf Hf Hf O O Hf Dy O Lu O O O O Lu O Lu O Lu O O O Lu O O Lu Dy", "tags": "10000011001001100010110110111100101010111001000100110000111000100000101021221112222212211222121221111221111112211112122111212222222222111122111111111111111111111111", "positions_angstrom": [[8.118, 9.564, 9.616], [5.124, 1.172, 6.208], [5.323, 3.706, 8.546], [8.865, 1.651, 5.91], [7.66, 2.62, 6.429], [10.136, 1.412, 6.881], [6.279, 1.988, 14.98], [2.952, 2.217, 9.914], [8.237, 4.099, 6.177], [4.528, 6.225, 8.552], [1.115, 6.706, 12.81], [8.641, 9.618, 8.037], [7.549, 8.554, 5.186], [10.331, 10.103, 16.256], [0.837, 3.75, 10.159], [0.167, 6.698, 8.572], [8.772, 8.165, 7.335], [3.753, 8.69, 9.013], [2.172, 0.837, 9.574], [9.89, 0.076, 7.759], [8.974, 2.908, 10.254], [4.85, 10.311, 14.406], [0.75, 8.021, 7.775], [2.691, 7.207, 13.023], [3.832, 9.148, 10.646], [2.434, 0.303, 8.071], [6.913, 8.876, 10.533], [7.679, 8.396, 11.89], [2.372, 3.55, 10.646], [3.349, 4.643, 10.017], [5.025, 7.752, 8.596], [9.002, 6.321, 5.367], [6.223, 1.764, 10.273], [10.246, 2.674, 7.909], [6.502, 1.812, 11.865], [6.013, 2.256, 8.742], [9.19, 0.029, 15.093], [3.163, 4.462, 7.148], [10.382, 2.606, 9.525], [9.824, 2.671, 12.759], [7.342, 0.693, 12.712], [3.552, 1.296, 5.827], [1.809, 5.321, 6.846], [2.756, 10.34, 10.68], [9.44, 5.14, 6.395], [1.423, 5.681, 8.399], [2.34, 0.419, 6.462], [8.86, 3.499, 11.761], [8.935, 7.883, 5.727], [7.305, 10.165, 7.313], [3.252, 8.188, 11.816], [2.282, 3.592, 12.272], [4.047, 4.688, 8.54], [1.264, 8.144, 6.226], [5.156, 1.198, 7.845], [0.493, 4.634, 6.126], [6.293, 7.689, 9.615], [4.997, 1.381, 14.16], [7.313, 3.214, 12.22], [9.471, 5.82, 7.873], [0.996, 1.225, 6.056], [10.416, 8.448, 5.323], [5.427, 9.582, 10.946], [2.024, 6.709, 5.98], [6.22, 2.295, 5.717], [6.49, 9.203, 6.265], [7.465, 2.416, 8.034], [5.609, 8.139, 7.12], [10.23, 7.14, 10.038], [2.268, 9.375, 5.939], [0.6, 1.177, 9.872], [5.518, 10.246, 5.53], [4.462, 5.057, 23.764], [5.059, 8.537, 19.662], [6.947, 10.306, 21.997], [8.422, 3.306, 23.383], [0.474, 6.761, 18.98], [3.003, 10.219, 18.037], [2.838, 7.831, 14.566], [1.697, 3.303, 21.998], [4.464, 8.555, 23.761], [6.944, 3.307, 22.001], [9.669, 3.315, 21.796], [4.465, 1.556, 23.761], [2.094, 4.796, 14.869], [5.832, 5.057, 22.291], [4.422, 10.308, 21.804], [3.104, 1.637, 19.893], [7.798, 9.998, 18.75], [1.697, 6.803, 22.0], [2.022, 1.551, 23.811], [9.717, 1.558, 23.75], [3.435, 3.008, 17.724], [0.583, 5.054, 22.283], [7.176, 8.64, 15.972], [7.276, 8.558, 23.812], [2.021, 5.051, 23.813], [10.231, 0.355, 17.737], [0.354, 5.128, 20.128], [0.295, 3.251, 17.961], [6.81, 5.38, 18.451], [0.586, 8.552, 22.28], [4.418, 6.808, 21.805], [3.098, 4.835, 20.011], [5.681, 1.536, 20.117], [8.821, 7.507, 14.206], [7.114, 1.529, 18.476], [8.452, 4.316, 18.926], [6.211, 8.779, 17.772], [0.587, 1.552, 22.28], [7.277, 1.555, 23.811], [10.1, 8.539, 16.635], [6.002, 3.339, 18.299], [9.588, 10.355, 19.611], [9.928, 3.267, 19.777], [2.022, 8.554, 23.811], [0.136, 8.56, 19.911], [6.946, 6.806, 22.001], [1.699, 10.304, 21.995], [9.293, 4.096, 16.908], [4.726, 4.925, 15.345], [0.467, 1.454, 20.096], [9.715, 5.059, 23.757], [4.253, 3.276, 19.617], [9.717, 8.555, 23.752], [8.423, 6.804, 23.384], [4.417, 3.312, 21.806], [9.669, 6.807, 21.796], [7.275, 5.056, 23.814], [3.167, 3.302, 23.39], [8.423, 10.305, 23.381], [5.834, 1.556, 22.29], [9.672, 10.307, 21.796], [3.169, 10.302, 23.387], [5.558, 0.274, 17.858], [3.998, 6.498, 19.668], [9.711, 3.866, 15.022], [4.266, 0.03, 19.548], [3.169, 6.802, 23.39], [5.835, 8.557, 22.289], [8.627, 7.22, 16.191], [5.706, 5.195, 20.19], [8.158, 2.359, 16.874], [3.589, 4.225, 13.812], [8.469, 2.039, 14.512], [1.327, 0.053, 15.818], [0.497, 4.484, 13.439], [4.87, 5.922, 17.936], [3.718, 5.959, 12.913], [10.073, 6.056, 17.339], [4.544, 8.224, 16.736], [3.462, 6.404, 16.285], [7.503, 7.262, 18.236], [7.568, 9.301, 13.944], [7.644, 5.32, 16.503], [9.596, 7.118, 11.988], [8.521, 1.712, 19.834], [2.348, 6.899, 18.39], [3.778, 2.273, 14.798], [5.053, 3.194, 16.408], [5.048, 1.963, 12.617], [9.263, 5.048, 12.059], [3.297, 9.641, 15.772], [1.772, 1.526, 18.042]]}, "structure_after_r2SCAN": {"cell_angstrom": [10.5, 10.5, 29.0], "elements": "O Si O O Si Si O O O O O Si O Si O Si O O Si O O O O Si Si O Si O Si O Si O O O Si Si O O Si O O O Si O Si O Si Si Si O O O Si Si O O O Si O O O O O O O Si O O O O O O O O O Hf Hf O O O O O O O O Hf O O O O O O O Hf O O O O O O Hf Hf O O O O Hf O Hf Hf O O O Hf Hf O O O O Hf O O O Hf O Hf O O O Hf Hf Hf O Hf O Hf O Hf Hf Hf Hf O O Hf Dy O Lu O O O O Lu O Lu O Lu O O O Lu O O Lu Dy", "tags": "10000011001001100010110110111100101010111001000100110000111000100000101021221112222212211222121221111221111112211112122111212222222222111122111111111111111111111111", "positions_angstrom": [[8.13, 9.589, 9.612], [5.124, 1.172, 6.208], [5.323, 3.706, 8.546], [8.865, 1.651, 5.91], [7.66, 2.62, 6.429], [10.136, 1.412, 6.881], [6.428, 1.941, 14.883], [2.97, 2.217, 9.812], [8.237, 4.099, 6.177], [4.528, 6.225, 8.552], [1.19, 6.66, 12.705], [8.641, 9.618, 8.037], [7.549, 8.554, 5.186], [10.504, 10.099, 16.04], [0.853, 3.756, 10.144], [0.167, 6.698, 8.572], [8.772, 8.165, 7.335], [3.753, 8.69, 9.013], [2.167, 0.835, 9.561], [9.89, 0.076, 7.759], [8.958, 2.966, 10.177], [5.035, 10.26, 14.269], [0.75, 8.021, 7.775], [2.77, 7.138, 12.903], [3.857, 9.179, 10.617], [2.434, 0.303, 8.071], [6.917, 8.893, 10.498], [7.678, 8.387, 11.841], [2.397, 3.52, 10.578], [3.357, 4.649, 10.012], [5.025, 7.752, 8.596], [9.002, 6.321, 5.367], [6.251, 1.768, 10.255], [10.246, 2.674, 7.909], [6.572, 1.845, 11.824], [6.013, 2.256, 8.742], [9.332, 0.032, 14.922], [3.163, 4.462, 7.148], [10.387, 2.613, 9.517], [9.903, 2.676, 12.594], [7.436, 0.717, 12.608], [3.552, 1.296, 5.827], [1.809, 5.321, 6.846], [2.769, 10.361, 10.679], [9.44, 5.14, 6.395], [1.423, 5.681, 8.399], [2.34, 0.419, 6.462], [8.891, 3.542, 11.686], [8.935, 7.883, 5.727], [7.305, 10.165, 7.313], [3.308, 8.187, 11.765], [2.359, 3.468, 12.198], [4.047, 4.688, 8.54], [1.264, 8.144, 6.226], [5.156, 1.198, 7.845], [0.493, 4.634, 6.126], [6.302, 7.7, 9.598], [5.122, 1.346, 14.1], [7.362, 3.25, 12.202], [9.471, 5.82, 7.873], [0.996, 1.225, 6.056], [10.416, 8.448, 5.323], [5.449, 9.627, 10.903], [2.024, 6.709, 5.98], [6.22, 2.295, 5.717], [6.49, 9.203, 6.265], [7.465, 2.416, 8.034], [5.609, 8.139, 7.12], [10.23, 7.176, 10.014], [2.268, 9.375, 5.939], [0.604, 1.188, 9.888], [5.518, 10.246, 5.53], [4.685, 5.076, 23.5], [5.259, 8.551, 19.471], [7.169, 10.325, 21.732], [8.644, 3.325, 23.119], [0.656, 6.785, 18.754], [3.178, 10.222, 17.811], [2.969, 7.743, 14.44], [1.919, 3.322, 21.733], [4.687, 8.574, 23.496], [7.166, 3.326, 21.736], [9.892, 3.334, 21.532], [4.687, 1.575, 23.496], [2.251, 4.725, 14.709], [6.054, 5.076, 22.026], [4.645, 10.327, 21.539], [3.31, 1.671, 19.636], [8.016, 10.002, 18.504], [1.92, 6.822, 21.735], [2.245, 1.57, 23.546], [9.939, 1.577, 23.485], [3.634, 3.092, 17.509], [0.806, 5.072, 22.018], [7.322, 8.665, 15.823], [7.499, 8.576, 23.547], [2.244, 5.07, 23.548], [10.461, 0.397, 17.496], [0.574, 5.141, 19.87], [0.501, 3.274, 17.706], [7.023, 5.383, 18.244], [0.809, 8.571, 22.016], [4.641, 6.827, 21.541], [3.314, 4.863, 19.821], [5.886, 1.538, 19.875], [8.943, 7.568, 14.076], [7.316, 1.515, 18.249], [8.663, 4.345, 18.718], [6.372, 8.784, 17.592], [0.81, 1.571, 22.015], [7.5, 1.574, 23.546], [10.252, 8.554, 16.482], [6.232, 3.34, 18.11], [9.811, 10.374, 19.354], [10.145, 3.281, 19.523], [2.245, 8.573, 23.547], [0.377, 8.594, 19.681], [7.168, 6.825, 21.737], [1.922, 10.322, 21.73], [9.486, 4.12, 16.692], [4.915, 4.94, 15.068], [0.693, 1.474, 19.829], [9.938, 5.077, 23.492], [4.466, 3.315, 19.382], [9.94, 8.574, 23.487], [8.645, 6.823, 23.12], [4.64, 3.33, 21.541], [9.892, 6.826, 21.531], [7.498, 5.075, 23.55], [3.39, 3.321, 23.125], [8.646, 10.323, 23.117], [6.057, 1.574, 22.025], [9.895, 10.326, 21.531], [3.392, 10.321, 23.123], [5.737, 0.267, 17.648], [4.197, 6.509, 19.422], [9.88, 3.852, 14.828], [4.448, 0.052, 19.321], [3.391, 6.821, 23.125], [6.058, 8.575, 22.024], [8.78, 7.248, 16.041], [5.914, 5.226, 19.954], [8.352, 2.386, 16.663], [3.728, 4.15, 13.638], [8.614, 2.032, 14.372], [1.489, -0.016, 15.533], [0.638, 4.464, 13.258], [5.051, 5.821, 17.702], [3.762, 5.873, 12.709], [10.252, 6.072, 17.123], [4.712, 8.169, 16.579], [3.616, 6.337, 16.101], [7.678, 7.274, 18.051], [7.617, 9.337, 13.83], [7.818, 5.33, 16.298], [9.629, 7.148, 11.967], [8.739, 1.72, 19.575], [2.529, 6.889, 18.171], [3.916, 2.215, 14.776], [5.281, 3.278, 16.226], [5.12, 1.998, 12.578], [9.303, 5.077, 11.998], [3.452, 9.587, 15.614], [1.99, 1.578, 17.806]]}, "notes_on_the_results": {"known_limit": "Where our DFT code holds a lanthanide's 4f shell in the core, it uses pslibrary's PAW files with an added f projector. That projector was set by agreement with VASP, so a repeat in VASP isn't wholly independent. "}, "run_times": ["melt and quench of 2 cells with the learned potential PET-MAD, 64 runs (164 atoms): 2,667 to 5,602 s each on 4 vCPUs (AMD EPYC, Intel Xeon).", "r²SCAN relaxation in our DFT code, 127 runs (164 atoms): 112 to 2,844 s each on 16 vCPUs (AMD EPYC, Intel Xeon).", "HSE06 single point in our DFT code, 4 runs (164 atoms): 563 to 2,771 s each on 16 vCPUs (AMD EPYC, Intel Xeon)."]}